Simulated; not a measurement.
{"formula": "Hf2Cu4ZnAl", "space_group": "P-3m1", "property": "orbital make-up of the electronic states", "method": {"name": "r²SCAN, with Löwdin's projections of the states", "program": "our DFT code", "known_error": "In our tests on 61 crystals, our DFT code and VASP agreed within 0.05 eV on a centre and 1 point on a share nine times in ten, but another choice of orbitals often changes a share by 10 to 60% of itself, and typically moves a centre by 0.1 eV, or by 0.3 for an early metal's d and 0.7 for a metal's p."}, "notes": ["Our DFT code projects the states on free atoms' orbitals, made orthogonal by Löwdin's method, and our own script averages over energy, so counts and shares are approximate.", "A shell's centre is the mean energy of the middle 80% of its filled states, over all its element's atoms, and its marks are the means around their 10% and 90% points. Its count includes its share of the bonds, so a formally empty shell has one too.", "In our tests against measurement (in arXiv:1505.05245 and arXiv:2007.11150), r²SCAN put the d states of Zn and Cd 1.6 to 3.2 eV too high.", "Energies are from the Fermi level, and states are counted down to −12 eV, or −17 for Hf 5d, Zn 3d and Al 3p. A shell may have gaps between its marks, so its centre is a mean and needn't be a level. Weight in a distant band can pull a mark far out, and the centre too.", "Densities of states are of both spins, and are converged to about 5%, except beside narrow peaks and in dips. Those at the Fermi level are averaged over about 0.1 eV, so beside a steep edge they take in its tail.", "The rest of the states lies in shells that aren't named, such as most elements' outer s, or in no orbital, as between the atoms. Most metals' empty p shells aren't projected on, so their neighbours' counts and shares take in part of that weight.", "These states are calculated without spin–orbit coupling, which would split Hf 5d."], "values": {"filled_shells": {"Hf 5d": {"electrons_per_atom": 3.4, "centre_eV": -2.51, "lower_mark_eV": -5.8, "upper_mark_eV": -0.4}, "Cu 3d": {"electrons_per_atom": 9.7, "centre_eV": -3.73, "lower_mark_eV": -4.7, "upper_mark_eV": -2.8}, "Zn 3d": {"electrons_per_atom": 9.9, "centre_eV": -7.4, "lower_mark_eV": -7.6, "upper_mark_eV": -6.9}, "Al 3p": {"electrons_per_atom": 2.8, "centre_eV": -3.08, "lower_mark_eV": -6.5, "upper_mark_eV": -0.6}}, "states_at_the_fermi_level_per_eV_per_atom": 0.35, "mean_states_per_eV_per_atom_in_ranges_from_the_fermi_level": {"−1.5 to 0 eV": 0.5, "−0.3 to 0 eV": 0.35, "0 to 0.3 eV": 0.35, "0 to 1.5 eV": 0.29}, "shares_at_the_fermi_level_percent": {"Hf 5d": 56, "Cu 3d": 14, "Al 3p": 9, "the rest": 20}, "states_at_the_fermi_level_per_eV_per_atom_of_its_element": {"Hf 5d": 0.78, "Cu 3d": 0.095, "Zn 3d": 0.01, "Al 3p": 0.26}}, "structure": {"cell": {"a": 4.174, "c": 7.88}, "sites": [["Hf", "2d", "1/3", "2/3", 0.2472], ["Cu", "2d", "1/3", "2/3", 0.5899], ["Cu", "2d", "1/3", "2/3", 0.9133], ["Zn", "1a", 0, 0, 0], ["Al", "1b", 0, 0, 0.5]], "relaxed_in": "r²SCAN", "starting_structure": "a calculated one from the Open Quantum Materials Database"}, "ground_state": {"method": "r²SCAN", "program": "our DFT code", "energy_above_hull_meV_per_atom": 14, "magnetic_order": "none"}, "notes_on_the_results": {"notes": ["Within 1.5 eV of the Fermi level the density of states, per eV and atom and averaged over about 0.1 eV, is highest (0.65) at −0.75 eV. Within 1.5 eV of the Fermi level it is lowest (0.21) at +1.25 eV."]}, "run_times": {"this_property": ["Our DFT code, r²SCAN single point with density of states (8 atoms, 500 k-points, 2,916-point k-mesh for the density of states): 18 s on 16 vCPUs (AMD EPYC)."]}}